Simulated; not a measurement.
{"material": "amorphous SiO₂/largely crystalline HfO₂ with an oxide layer of 50% B and 50% Bi", "family": "dipole layers between amorphous silica and largely crystalline hafnia", "design": {"dopant": "Bi", "codopant": "B", "share": 50}, "added_cations_1e14_per_cm2": {"B": 3.63, "Bi": 3.63}, "method": "Learned potentials made this structure. NEP89 quenched the two films, and PET-MAD relaxed them, and then, with every mass set to 25 u, melted the middle of the stack at 5000 K, held it at 3200 K for 4.5 ps, cooled it to 1400 K in 9 ps and then to 100 K, and relaxed it. r²SCAN at 500 eV (PAW, Γ point, dipole correction) then relaxed it for up to 12 steps, towards 0.12 eV/Å. Atoms tagged 0 stayed where the potentials put them, and those tagged 2 moved as one body. The undoped stacks' and crystalline oxides' values were calculated beforehand in the DFT code, with the same PAW files. A threshold shift is the vacuum step of a blank, which is the same stack with a layer of HfO₂, less this stack's.", "check_against_measurements": "This method missed its check: for six elements, differences between mean shifts were 0.32 V off, where 0.25 was allowed and predicting no change gives 0.44. That supports a large change's direction, and not its size. The other quantities are unchecked. No measured shift was compared for B. No measured shift was compared for Bi.", "limits": "There is no silicon channel, gate metal or fixed charge, and the layer was put at the interface by hand. The potentials have no explicit long-range electrostatics. PET-MAD's energies favour large dipoles more than r²SCAN's do, so it probably exaggerates differences between layers. The slab's free faces can set its gap. The melt's height is fixed by an assumed volume for each oxide, which the added thickness mostly repeats.", "note": "This is one small glass. Its step scatters from glass to glass by 0.6 to 1.2 V, depending on the layer, so only the mean of many is a prediction. A state's shares are as the DFT code divides it among the atoms, and another division would give other shares.", "zero_of_the_shifts": "The blank only adds HfO₂ to HfO₂, which should shift nothing, yet its vacuum step lies 0.26 ± 0.05 V from that of the stack with no layer, for an unknown cause. So the zero of these shifts is unsure by about that much, and those from the blank were mostly more negative than the measured ones.", "threshold_shift_of_all_cells_V": {"mean": -0.601, "standard_error": 0.066, "cells": 128, "mean_from_the_stack_with_no_layer": -0.336}, "r2SCAN": {"vacuum_step_hafnia_less_silica_eV": -0.418, "slab_gap_eV": 3.379, "highest_filled_state_shares": {"O": 0.95, "Si": 0.0, "Hf": 0.04, "Bi": 0.0, "B": 0.0}, "lowest_empty_state_shares": {"O": 0.44, "Si": 0.04, "Hf": 0.0, "Bi": 0.52, "B": 0.0}, "threshold_shift_V": -1.526, "largest_force_left_eV_per_angstrom": 0.112, "dopants": {"B": {"effective_coordination_number": 3.2, "oxygen_bond_angstrom": 1.399, "share_of_its_oxygens_on_Si": 0.17, "share_of_its_oxygens_on_Hf": 0.67}, "Bi": {"effective_coordination_number": 3.93, "oxygen_bond_angstrom": 2.191, "share_of_its_oxygens_on_Si": 0.62, "share_of_its_oxygens_on_Hf": 0.46}}, "Si_O_Si_bridges": 41, "oxygens_on_one_Si": 14, "O_O_bonds": 0}, "structure_from_the_learned_potentials": {"cell_angstrom": [10.5, 10.5, 29.0], "elements": "O O O O O Si Si O Si Si Si Si O O O O O O Si O O O Si O Si Si O Si Si O O O O O O Si O O O O Si O O O O Si Si Si O O O Si Si Si O O O O O O O Si O O O Si O O Si Si O O Hf Hf O Hf Hf O Hf O O O O O Hf O O O O Hf O O Hf Hf Hf Hf Hf O Hf O O Hf Hf O O O O O O O O Hf O O Hf O Hf O O O O O Hf O O Hf O O O O O Hf O O O O Hf O Hf O O O Hf O O O O O O O O Bi B B Bi O O B Bi B O Bi O O", "tags": "11100010101011010011110001001100010111001110101101010011110111000111000021212112221112111112212111112221211122222222222121111112212221112112122211111111111111111111", "positions_angstrom": [[7.392, 0.763, 9.708], [1.354, 7.81, 9.784], [0.007, 8.431, 12.495], [3.056, 2.138, 5.238], [9.836, 2.84, 7.531], [6.588, 8.017, 8.488], [9.058, 4.367, 14.414], [6.633, 6.939, 7.284], [2.851, 8.202, 9.307], [5.746, 5.693, 6.796], [3.2, 3.738, 14.199], [9.728, 3.36, 5.977], [9.231, 9.597, 10.462], [2.449, 2.892, 15.302], [7.892, 8.933, 8.333], [1.048, 0.239, 12.19], [4.562, 0.267, 6.406], [6.863, 2.815, 7.471], [5.246, 7.404, 11.122], [3.046, 1.447, 11.28], [7.662, 2.995, 11.213], [6.388, 7.385, 9.944], [1.737, 2.535, 6.072], [1.404, 1.349, 7.148], [3.181, 6.99, 6.651], [0.507, 6.416, 9.908], [0.522, 5.616, 8.48], [4.098, 9.515, 7.272], [9.31, 8.292, 11.431], [4.288, 0.329, 13.548], [2.936, 9.624, 8.424], [5.341, 8.984, 8.161], [10.031, 4.957, 6.102], [0.846, 2.873, 11.869], [1.696, 6.51, 6.25], [1.386, 1.482, 11.204], [3.834, 8.011, 10.585], [1.42, 9.193, 14.585], [3.284, 7.019, 8.286], [5.412, 4.876, 8.157], [0.467, 9.744, 13.379], [0.712, 1.48, 9.678], [4.134, 4.874, 14.896], [1.871, 3.975, 6.841], [4.157, 2.884, 13.187], [6.883, 3.196, 5.876], [0.887, 4.415, 12.34], [4.248, 1.468, 12.396], [3.531, 8.483, 6.15], [2.183, 4.644, 13.279], [0.426, 2.668, 5.116], [4.438, 10.414, 15.091], [5.512, 3.273, 8.271], [0.095, 1.511, 8.104], [9.553, 6.954, 10.475], [5.611, 8.46, 12.304], [1.035, 5.389, 11.045], [10.051, 4.848, 13.182], [6.562, 4.777, 5.747], [5.71, 1.227, 11.727], [7.554, 4.431, 13.652], [8.497, 10.2, 9.144], [9.449, 0.382, 8.006], [4.343, 6.039, 6.071], [8.344, 2.953, 5.269], [6.652, 1.904, 10.605], [5.551, 2.764, 9.764], [5.298, 5.904, 11.746], [0.892, 5.282, 6.942], [4.426, 1.811, 6.029], [4.299, 2.592, 7.452], [5.72, 2.302, 5.181], [7.387, 1.803, 23.454], [0.462, 2.993, 19.632], [2.134, 0.66, 23.873], [3.833, 2.79, 19.766], [3.886, 1.81, 23.453], [1.635, 5.613, 17.992], [6.497, 8.438, 15.986], [2.131, 5.913, 23.881], [0.384, 3.063, 21.875], [9.134, 8.353, 23.822], [2.8, 7.026, 16.357], [5.94, 6.66, 17.083], [0.456, 9.791, 19.175], [5.639, 0.66, 23.876], [9.404, 2.887, 14.885], [3.698, 4.348, 18.359], [4.048, 1.727, 17.936], [7.238, 3.103, 19.677], [9.107, 3.84, 20.103], [0.382, 5.589, 22.066], [3.882, 7.063, 23.451], [9.547, 6.929, 16.97], [9.135, 9.721, 22.344], [5.357, 5.6, 18.726], [7.497, 8.275, 19.636], [5.569, 9.648, 20.153], [2.221, 9.104, 16.453], [5.784, 7.148, 19.878], [9.132, 5.911, 23.884], [0.383, 1.806, 23.454], [5.635, 9.724, 22.348], [2.137, 9.355, 20.175], [5.634, 5.916, 23.88], [2.104, 1.798, 19.828], [6.778, 4.258, 18.119], [2.09, 4.446, 20.09], [7.386, 0.338, 22.056], [5.633, 3.102, 23.828], [9.135, 3.098, 23.836], [2.133, 9.727, 22.344], [2.131, 8.354, 23.817], [0.383, 8.315, 21.864], [7.385, 7.06, 23.453], [0.383, 0.342, 22.058], [9.134, 4.47, 22.361], [7.393, 3.061, 21.875], [5.63, 8.356, 23.823], [3.082, 0.396, 15.805], [3.885, 8.315, 21.865], [1.414, 0.147, 17.569], [2.26, 1.919, 17.042], [5.574, 4.276, 20.306], [9.146, 9.398, 20.123], [5.533, 0.293, 18.364], [8.418, 8.105, 15.966], [7.389, 8.31, 21.866], [3.883, 5.588, 22.068], [5.946, 6.822, 14.609], [3.887, 0.341, 22.06], [5.634, 4.476, 22.358], [2.136, 3.101, 23.828], [3.954, 9.343, 18.026], [9.879, 1.194, 19.11], [5.597, 1.758, 19.859], [0.382, 7.062, 23.45], [0.504, 8.353, 17.715], [3.934, 8.338, 19.771], [9.133, 0.655, 23.874], [8.554, 6.919, 18.702], [7.386, 5.587, 22.067], [2.131, 4.474, 22.357], [3.886, 3.063, 21.871], [5.728, 0.156, 16.08], [6.89, 9.297, 14.094], [3.411, 6.452, 19.322], [7.925, 8.056, 12.252], [6.853, 9.212, 17.938], [8.698, 5.356, 15.683], [4.274, 8.788, 15.296], [8.323, 1.055, 15.031], [8.9, 1.1, 18.098], [2.63, 5.272, 18.942], [6.374, 4.982, 15.7], [9.248, 0.619, 16.891], [0.639, 6.186, 15.974], [6.837, 8.63, 12.937], [3.833, 6.907, 14.196], [1.727, 6.21, 16.766], [0.824, 3.072, 17.737], [7.389, 5.058, 11.654], [7.598, 1.464, 18.411], [9.704, 0.007, 13.988]]}, "structure_after_r2SCAN": {"cell_angstrom": [10.5, 10.5, 29.0], "elements": "O O O O O Si Si O Si Si Si Si O O O O O O Si O O O Si O Si Si O Si Si O O O O O O Si O O O O Si O O O O Si Si Si O O O Si Si Si O O O O O O O Si O O O Si O O Si Si O O Hf Hf O Hf Hf O Hf O O O O O Hf O O O O Hf O O Hf Hf Hf Hf Hf O Hf O O Hf Hf O O O O O O O O Hf O O Hf O Hf O O O O O Hf O O Hf O O O O O Hf O O O O Hf O Hf O O O Hf O O O O O O O O Bi B B Bi O O B Bi B O Bi O O", "tags": "11100010101011010011110001001100010111001110101101010011110111000111000021212112221112111112212111112221211122222222222121111112212221112112122211111111111111111111", "positions_angstrom": [[7.328, 0.773, 9.626], [1.309, 7.864, 9.713], [0.008, 8.454, 12.367], [3.056, 2.138, 5.238], [9.836, 2.84, 7.531], [6.588, 8.017, 8.488], [9.049, 4.434, 14.263], [6.633, 6.939, 7.284], [2.828, 8.205, 9.294], [5.746, 5.693, 6.796], [3.197, 3.804, 14.096], [9.728, 3.36, 5.977], [9.182, 9.656, 10.454], [2.302, 2.988, 15.103], [7.892, 8.933, 8.333], [1.093, 0.274, 12.054], [4.562, 0.267, 6.406], [6.863, 2.815, 7.471], [5.213, 7.359, 11.074], [3.048, 1.608, 11.159], [7.697, 2.96, 11.189], [6.366, 7.35, 9.909], [1.737, 2.535, 6.072], [1.404, 1.349, 7.148], [3.181, 6.99, 6.651], [0.483, 6.466, 9.866], [0.522, 5.616, 8.48], [4.098, 9.515, 7.272], [9.277, 8.312, 11.359], [4.099, 0.328, 13.347], [2.936, 9.624, 8.424], [5.341, 8.984, 8.161], [10.031, 4.957, 6.102], [0.829, 2.934, 11.804], [1.696, 6.51, 6.25], [1.396, 1.562, 11.138], [3.785, 7.959, 10.572], [1.435, 9.217, 14.37], [3.284, 7.019, 8.286], [5.412, 4.876, 8.157], [0.465, 9.788, 13.216], [0.699, 1.536, 9.639], [4.07, 4.952, 14.844], [1.871, 3.975, 6.841], [4.215, 2.914, 13.168], [6.883, 3.196, 5.876], [0.919, 4.479, 12.262], [4.221, 1.538, 12.296], [3.531, 8.483, 6.15], [2.281, 4.714, 13.088], [0.426, 2.668, 5.116], [4.257, 10.518, 14.913], [5.512, 3.273, 8.271], [0.095, 1.511, 8.104], [9.513, 6.991, 10.38], [5.595, 8.473, 12.181], [1.043, 5.461, 10.981], [10.126, 4.927, 13.126], [6.562, 4.777, 5.747], [5.696, 1.238, 11.685], [7.598, 4.642, 13.437], [8.465, 10.224, 9.122], [9.449, 0.382, 8.006], [4.343, 6.039, 6.071], [8.344, 2.953, 5.269], [6.657, 1.909, 10.582], [5.558, 2.817, 9.776], [5.307, 5.852, 11.654], [0.892, 5.282, 6.942], [4.426, 1.811, 6.029], [4.299, 2.592, 7.452], [5.72, 2.302, 5.181], [7.072, 1.96, 23.097], [0.14, 3.187, 19.243], [1.819, 0.817, 23.516], [3.601, 2.935, 19.427], [3.572, 1.967, 23.097], [1.292, 5.766, 17.645], [6.381, 8.519, 15.757], [1.816, 6.07, 23.524], [0.069, 3.22, 21.518], [8.819, 8.51, 23.466], [2.729, 7.09, 16.168], [5.787, 6.749, 16.814], [0.159, 9.926, 18.866], [5.324, 0.816, 23.52], [9.284, 2.913, 14.656], [3.33, 4.477, 18.031], [3.865, 1.865, 17.644], [6.946, 3.254, 19.334], [8.795, 4.018, 19.727], [0.067, 5.746, 21.71], [3.567, 7.22, 23.094], [9.46, 6.958, 16.762], [8.82, 9.878, 21.988], [4.989, 5.747, 18.372], [7.258, 8.318, 19.322], [5.251, 9.79, 19.831], [2.072, 9.21, 16.29], [5.465, 7.277, 19.518], [8.817, 6.068, 23.527], [0.068, 1.963, 23.097], [5.321, 9.881, 21.991], [1.859, 9.541, 19.835], [5.319, 6.072, 23.524], [1.832, 2.003, 19.29], [6.398, 4.345, 17.757], [1.724, 4.629, 19.756], [7.072, 0.495, 21.699], [5.319, 3.259, 23.471], [8.82, 3.255, 23.48], [1.818, 9.884, 21.988], [1.816, 8.512, 23.46], [0.068, 8.472, 21.507], [7.07, 7.217, 23.096], [0.068, 0.498, 21.702], [8.819, 4.627, 22.005], [7.079, 3.218, 21.518], [5.315, 8.513, 23.466], [2.898, 0.51, 15.609], [3.57, 8.472, 21.508], [1.122, 0.262, 17.257], [2.001, 2.031, 16.852], [5.261, 4.433, 19.94], [8.829, 9.55, 19.774], [5.336, 0.452, 18.085], [8.289, 8.096, 15.789], [7.074, 8.467, 21.51], [3.568, 5.745, 21.711], [5.845, 6.932, 14.382], [3.573, 0.498, 21.704], [5.319, 4.633, 22.002], [1.821, 3.258, 23.472], [3.696, 9.477, 17.717], [9.583, 1.345, 18.802], [5.353, 1.9, 19.599], [0.067, 7.219, 23.094], [0.343, 8.447, 17.481], [3.644, 8.477, 19.455], [8.818, 0.812, 23.518], [8.385, 6.984, 18.469], [7.071, 5.744, 21.71], [1.816, 4.631, 22.0], [3.571, 3.22, 21.515], [5.566, 0.336, 15.833], [6.88, 9.398, 13.912], [3.069, 6.599, 18.991], [7.901, 8.027, 12.166], [6.62, 9.313, 17.676], [8.686, 5.343, 15.585], [4.18, 8.89, 15.122], [8.203, 1.088, 14.71], [8.605, 1.194, 17.803], [2.279, 5.415, 18.624], [6.319, 5.063, 15.471], [8.942, 0.603, 16.64], [0.554, 6.451, 15.551], [6.813, 8.644, 12.81], [3.695, 6.993, 14.083], [1.559, 6.357, 16.429], [0.474, 3.217, 17.352], [7.385, 5.072, 11.432], [7.308, 1.606, 18.078], [9.706, 0.064, 13.81]]}, "run_times": ["melt and quench of 2 cells with the learned potential PET-MAD, 64 runs (164 atoms): 2,165 to 8,249 s each on 4 vCPUs (AMD EPYC, Intel Xeon).", "r²SCAN relaxation, 128 runs (164 atoms): 113 to 926 s each on 16 vCPUs (AMD EPYC, Intel Xeon).", "HSE06 single point, 4 runs (164 atoms): 850 to 1,168 s each on 16 vCPUs (Intel Xeon)."]}